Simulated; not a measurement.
{"material": "amorphous SiO₂/largely crystalline HfO₂ with an oxide layer of 75% Ra and 25% Y", "family": "dipole layers between amorphous silica and largely crystalline hafnia", "design": {"dopant": "Ra", "codopant": "Y", "share": 25}, "added_cations_1e14_per_cm2": {"Ra": 5.44, "Y": 1.81}, "method": "Learned potentials made this structure. NEP89 quenched the two films, and PET-MAD relaxed them, and then, with every mass set to 25 u, melted the middle of the stack at 5000 K, held it at 3200 K for 4.5 ps, cooled it to 1400 K in 9 ps and then to 100 K, and relaxed it. r²SCAN at 500 eV (PAW, Γ point, dipole correction) then relaxed it for up to 12 steps, towards 0.12 eV/Å. Atoms tagged 0 stayed where the potentials put them, and those tagged 2 moved as one body. The undoped stacks' and crystalline oxides' values were calculated beforehand in the DFT code, with the same PAW files. A threshold shift is the vacuum step of a blank, which is the same stack with a layer of HfO₂, less this stack's.", "check_against_measurements": "This method missed its check: for six elements, differences between mean shifts were 0.32 V off, where 0.25 was allowed and predicting no change gives 0.44. That supports a large change's direction, and not its size. The other quantities are unchecked. No measured shift was compared for Ra. Measured with Y alone, in other stacks: −0.14 V for 0.1 nm of its oxide, and −0.22 V for 0.7 nm (Zheng et al., IEEE Transactions on Electron Devices, 2022).", "limits": "There is no silicon channel, gate metal or fixed charge, and the layer was put at the interface by hand. The potentials have no explicit long-range electrostatics. PET-MAD's energies favour large dipoles more than r²SCAN's do, so it probably exaggerates differences between layers. The slab's free faces can set its gap. The melt's height is fixed by an assumed volume for each oxide, which the added thickness mostly repeats.", "note": "This is one small glass. Its step scatters from glass to glass by 0.6 to 1.2 V, depending on the layer, so only the mean of many is a prediction. A state's shares are as the DFT code divides it among the atoms, and another division would give other shares.", "zero_of_the_shifts": "The blank only adds HfO₂ to HfO₂, which should shift nothing, yet its vacuum step lies 0.26 ± 0.05 V from that of the stack with no layer, for an unknown cause. So the zero of these shifts is unsure by about that much, and those from the blank were mostly more negative than the measured ones.", "threshold_shift_of_all_cells_V": {"mean": -0.952, "standard_error": 0.089, "cells": 128, "mean_from_the_stack_with_no_layer": -0.687}, "r2SCAN": {"vacuum_step_hafnia_less_silica_eV": 0.27, "slab_gap_eV": 3.069, "highest_filled_state_shares": {"O": 0.94, "Si": 0.0, "Hf": 0.05, "Ra": 0.01, "Y": 0.0}, "lowest_empty_state_shares": {"O": 0.62, "Si": 0.18, "Hf": 0.01, "Ra": 0.04, "Y": 0.14}, "threshold_shift_V": -1.297, "largest_force_left_eV_per_angstrom": 0.1, "dopants": {"Ra": {"effective_coordination_number": 5.86, "oxygen_bond_angstrom": 2.792, "share_of_its_oxygens_on_Si": 0.27, "share_of_its_oxygens_on_Hf": 0.83}, "Y": {"effective_coordination_number": 4.84, "oxygen_bond_angstrom": 2.248, "share_of_its_oxygens_on_Si": 0.82, "share_of_its_oxygens_on_Hf": 0.45}}, "Si_O_Si_bridges": 42, "oxygens_on_one_Si": 12, "O_O_bonds": 0}, "structure_from_the_learned_potentials": {"cell_angstrom": [10.5, 10.5, 30.0], "elements": "O Si O Si O O O O O O Si O Si O O O O Si O Si O O O Si O O Si O O O O Si Si Si O O Si O Si O O O O O O O Si Si Si O Si O Si Si O Si O O O O Si O Si Si O O O O O O Si O O Hf O O O O O O O Hf O O Hf O O Hf Hf Hf Hf O O O O O Hf O O O O O Hf O Hf Hf Hf O Hf O Hf Hf O O O Hf O Hf Hf O O O O Hf O O O O O O Hf O O Hf O O Hf O O Hf Hf O O O O O Ra Y Ra Ra Ra O O Y O O Ra O O Ra O", "tags": "10001100010110110101101110011001111100011100111000100111100001000000010011211212221112221112221121211221212112211211211221221222211222112112221111111111111111111", "positions_angstrom": [[10.211, 3.315, 10.838], [8.499, 0.38, 6.539], [6.005, 5.307, 8.132], [9.253, 5.872, 7.074], [4.229, 10.146, 10.846], [6.449, 4.164, 10.525], [2.183, 1.842, 8.32], [8.112, 10.235, 7.982], [0.698, 2.908, 6.4], [6.452, 8.865, 9.23], [9.8, 2.844, 7.247], [10.248, 5.95, 10.548], [9.78, 1.924, 10.19], [5.594, 0.103, 7.513], [0.246, 0.664, 10.569], [3.956, 1.792, 14.018], [1.512, 9.627, 7.988], [6.764, 8.326, 10.697], [10.091, 1.973, 8.583], [9.41, 7.168, 9.91], [4.136, 4.078, 9.451], [7.318, 10.379, 5.527], [6.427, 0.978, 9.827], [3.472, 4.122, 10.894], [7.363, 9.61, 11.546], [7.854, 5.862, 6.242], [1.434, 7.113, 6.225], [10.142, 9.425, 12.8], [2.891, 8.155, 9.915], [1.994, 0.681, 5.959], [9.397, 4.352, 7.613], [0.222, 9.672, 11.348], [4.852, 2.145, 12.788], [0.344, 4.706, 11.411], [7.84, 6.404, 16.343], [5.347, 7.788, 11.263], [5.011, 2.874, 6.324], [5.503, 6.865, 6.024], [4.252, 7.87, 6.032], [7.96, 7.231, 10.704], [4.317, 5.146, 11.856], [8.456, 1.532, 11.073], [9.069, 6.907, 8.338], [4.816, 9.271, 5.316], [1.81, 9.833, 11.702], [10.204, 8.574, 10.235], [5.947, 4.763, 12.022], [2.5, 8.381, 8.38], [2.096, 2.129, 6.715], [8.59, 2.023, 6.517], [3.878, 8.613, 11.153], [5.71, 4.23, 5.743], [5.738, 3.947, 9.008], [6.622, 7.04, 17.192], [6.508, 5.901, 12.986], [7.087, 0.696, 11.284], [0.189, 4.891, 12.97], [1.685, 7.072, 7.844], [0.053, 6.23, 6.106], [9.991, 10.393, 6.233], [1.025, 9.971, 6.458], [3.763, 2.556, 11.504], [6.66, 10.376, 8.695], [6.28, 5.552, 6.53], [3.852, 8.416, 7.499], [5.303, 1.534, 5.442], [3.381, 3.003, 6.29], [5.571, 2.79, 7.869], [1.128, 8.597, 5.63], [6.056, 1.126, 12.427], [5.718, 0.02, 5.89], [2.946, 6.941, 5.539], [7.18, 8.097, 20.215], [8.082, 0.33, 17.474], [6.403, 9.204, 22.864], [1.737, 7.873, 20.19], [2.348, 1.011, 18.417], [6.4, 3.957, 22.865], [8.947, 9.306, 16.399], [8.153, 3.631, 24.676], [8.153, 8.882, 24.677], [4.651, 5.071, 23.159], [1.479, 3.534, 17.339], [1.308, 10.43, 21.012], [9.931, 0.692, 20.528], [9.902, 9.205, 22.861], [1.159, 1.189, 24.624], [8.151, 10.32, 23.151], [0.539, 1.945, 18.123], [2.707, 1.595, 20.59], [1.854, 9.181, 13.799], [9.905, 1.23, 22.67], [4.653, 1.189, 24.623], [2.899, 3.958, 22.866], [0.133, 10.176, 18.727], [1.61, 0.164, 15.044], [4.653, 10.319, 23.152], [6.348, 6.027, 18.472], [1.15, 3.629, 24.684], [1.626, 8.462, 17.441], [3.998, 8.867, 18.128], [6.402, 6.481, 22.674], [2.901, 7.735, 24.256], [7.888, 5.165, 20.969], [2.901, 2.482, 24.251], [3.281, 3.981, 18.099], [9.902, 2.484, 24.252], [3.978, 10.492, 20.341], [0.352, 9.704, 16.416], [1.147, 8.882, 24.678], [1.152, 5.069, 23.158], [6.286, 6.362, 20.538], [0.808, 2.296, 20.153], [2.904, 1.235, 22.664], [9.026, 1.73, 18.915], [2.954, 6.338, 20.589], [4.648, 3.629, 24.68], [3.253, 7.344, 16.789], [2.235, 9.458, 19.207], [9.905, 3.954, 22.865], [8.145, 1.192, 24.621], [3.046, 5.861, 15.34], [1.158, 6.441, 24.628], [1.151, 10.321, 23.151], [8.228, 0.006, 21.065], [2.906, 6.485, 22.671], [2.9, 9.209, 22.869], [9.901, 6.481, 22.674], [8.154, 6.441, 24.629], [7.084, 1.35, 16.231], [5.658, 9.174, 19.433], [6.4, 1.231, 22.665], [4.653, 8.878, 24.677], [6.403, 7.733, 24.256], [6.443, 0.432, 18.746], [4.533, 3.338, 16.822], [9.902, 7.737, 24.253], [4.665, 5.158, 21.044], [1.353, 5.257, 21.001], [6.4, 2.484, 24.249], [8.154, 5.071, 23.156], [4.652, 6.438, 24.633], [10.08, 1.175, 16.572], [4.618, 7.696, 20.463], [5.789, 3.48, 13.036], [1.938, 4.482, 10.981], [8.828, 7.441, 14.112], [2.6, 0.877, 10.135], [6.844, 3.872, 15.828], [4.465, 0.545, 16.361], [6.66, 2.617, 20.296], [5.293, 6.962, 16.175], [3.278, 8.048, 12.568], [4.45, 6.83, 13.979], [3.439, 8.55, 15.075], [6.692, 8.606, 17.667], [1.793, 3.542, 14.628], [3.792, 3.007, 19.733], [3.158, 5.952, 18.408], [9.74, 6.918, 20.008], [0.63, 8.207, 14.962]]}, "structure_after_r2SCAN": {"cell_angstrom": [10.5, 10.5, 30.0], "elements": "O Si O Si O O O O O O Si O Si O O O O Si O Si O O O Si O O Si O O O O Si Si Si O O Si O Si O O O O O O O Si Si Si O Si O Si Si O Si O O O O Si O Si Si O O O O O O Si O O Hf O O O O O O O Hf O O Hf O O Hf Hf Hf Hf O O O O O Hf O O O O O Hf O Hf Hf Hf O Hf O Hf Hf O O O Hf O Hf Hf O O O O Hf O O O O O O Hf O O Hf O O Hf O O Hf Hf O O O O O Ra Y Ra Ra Ra O O Y O O Ra O O Ra O", "tags": "10001100010110110101101110011001111100011100111000100111100001000000010011211212221112221112221121211221212112211211211221221222211222112112221111111111111111111", "positions_angstrom": [[10.396, 3.277, 10.806], [8.499, 0.38, 6.539], [6.005, 5.307, 8.132], [9.253, 5.872, 7.074], [4.27, 10.116, 10.698], [6.512, 4.063, 10.469], [2.183, 1.842, 8.32], [8.112, 10.235, 7.982], [0.698, 2.908, 6.4], [6.477, 8.856, 9.209], [9.8, 2.844, 7.247], [10.286, 5.899, 10.495], [9.837, 1.917, 10.2], [5.594, 0.103, 7.513], [0.25, 0.622, 10.553], [3.937, 1.647, 13.886], [1.512, 9.627, 7.988], [6.854, 8.352, 10.681], [10.091, 1.973, 8.583], [9.477, 7.153, 9.901], [4.142, 4.126, 9.428], [7.318, 10.379, 5.527], [6.488, 1.009, 9.794], [3.521, 4.16, 10.894], [7.493, 9.652, 11.457], [7.854, 5.862, 6.242], [1.434, 7.113, 6.225], [10.268, 9.304, 12.752], [2.956, 8.071, 9.872], [1.994, 0.681, 5.959], [9.397, 4.352, 7.613], [0.309, 9.622, 11.312], [4.867, 2.087, 12.726], [0.398, 4.704, 11.418], [7.971, 6.121, 16.142], [5.447, 7.83, 11.281], [5.011, 2.874, 6.324], [5.503, 6.865, 6.024], [4.252, 7.87, 6.032], [8.042, 7.254, 10.697], [4.448, 5.142, 11.806], [8.491, 1.631, 11.084], [9.069, 6.907, 8.338], [4.816, 9.271, 5.316], [1.902, 9.825, 11.605], [10.316, 8.532, 10.166], [6.051, 4.673, 11.973], [2.5, 8.381, 8.38], [2.096, 2.129, 6.715], [8.59, 2.023, 6.517], [3.939, 8.59, 11.088], [5.71, 4.23, 5.743], [5.738, 3.947, 9.008], [6.715, 6.697, 16.971], [6.706, 5.788, 12.868], [7.16, 0.728, 11.25], [0.136, 4.858, 12.958], [1.685, 7.072, 7.844], [0.053, 6.23, 6.106], [9.991, 10.393, 6.233], [1.025, 9.971, 6.458], [3.802, 2.578, 11.45], [6.66, 10.376, 8.695], [6.28, 5.552, 6.53], [3.852, 8.416, 7.499], [5.303, 1.534, 5.442], [3.381, 3.003, 6.29], [5.571, 2.79, 7.869], [1.128, 8.597, 5.63], [6.067, 1.068, 12.355], [5.718, 0.02, 5.89], [2.946, 6.941, 5.539], [7.356, 7.737, 19.915], [8.192, 0.156, 17.202], [6.535, 8.846, 22.612], [1.879, 7.566, 20.016], [2.427, 0.7, 18.22], [6.532, 3.599, 22.614], [9.019, 9.09, 16.162], [8.285, 3.273, 24.424], [8.284, 8.524, 24.425], [4.782, 4.713, 22.907], [1.489, 3.347, 17.264], [1.43, 10.106, 20.772], [10.027, 0.351, 20.287], [10.033, 8.847, 22.609], [1.291, 0.831, 24.372], [8.283, 9.962, 22.899], [0.632, 1.689, 17.962], [2.84, 1.265, 20.366], [1.978, 9.055, 13.743], [10.036, 0.872, 22.418], [4.785, 0.831, 24.371], [3.031, 3.6, 22.614], [0.228, 9.862, 18.508], [1.748, -0.021, 15.028], [4.785, 9.961, 22.9], [6.442, 5.639, 18.216], [1.282, 3.271, 24.432], [1.701, 8.122, 17.288], [4.097, 8.577, 17.924], [6.534, 6.123, 22.422], [3.033, 7.377, 24.004], [8.026, 4.805, 20.733], [3.033, 2.124, 23.999], [3.323, 3.71, 17.988], [10.034, 2.126, 24.0], [4.125, 10.161, 20.153], [0.424, 9.442, 16.309], [1.279, 8.524, 24.426], [1.284, 4.711, 22.907], [6.453, 6.024, 20.281], [0.927, 1.98, 19.975], [3.036, 0.877, 22.412], [9.138, 1.465, 18.73], [3.127, 6.056, 20.36], [4.779, 3.271, 24.428], [3.339, 7.099, 16.588], [2.362, 9.134, 19.011], [10.037, 3.596, 22.613], [8.276, 0.834, 24.369], [3.078, 5.754, 15.013], [1.29, 6.083, 24.376], [1.282, 9.963, 22.899], [8.317, -0.301, 20.821], [3.038, 6.127, 22.42], [3.032, 8.851, 22.617], [10.033, 6.123, 22.422], [8.285, 6.083, 24.378], [7.204, 1.183, 15.975], [5.834, 8.867, 19.186], [6.532, 0.873, 22.413], [4.785, 8.52, 24.425], [6.534, 7.375, 24.004], [6.569, 0.134, 18.472], [4.354, 3.143, 16.52], [10.034, 7.379, 24.001], [4.806, 4.823, 20.782], [1.558, 4.889, 20.714], [6.532, 2.126, 23.997], [8.286, 4.713, 22.904], [4.784, 6.08, 24.382], [10.169, 0.928, 16.408], [4.791, 7.382, 20.224], [5.808, 3.41, 12.99], [2.015, 4.58, 11.059], [8.989, 7.171, 13.977], [2.647, 0.912, 10.161], [6.784, 3.737, 15.686], [4.558, 0.304, 16.238], [6.746, 2.277, 20.125], [5.385, 6.572, 15.958], [3.324, 7.965, 12.447], [4.57, 6.718, 13.825], [3.634, 8.421, 14.943], [6.712, 8.26, 17.409], [1.883, 3.38, 14.598], [3.968, 2.626, 19.509], [3.275, 5.692, 18.176], [9.975, 6.41, 19.74], [0.811, 7.997, 14.83]]}, "run_times": ["melt and quench of 2 cells with the learned potential PET-MAD, 64 runs (161 atoms): 4,298 to 8,013 s each on 4 vCPUs (AMD EPYC).", "r²SCAN relaxation, 128 runs (161 atoms): 317 to 2,439 s each on 16 vCPUs (AMD EPYC, Intel Xeon).", "HSE06 single point, 4 runs (161 atoms): 705 to 939 s each on 16 vCPUs (AMD EPYC, Intel Xeon)."]}